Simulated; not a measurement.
{"formula": "C9H21O4P", "space_group": "P6_3", "property": "spin–orbit splittings at the band edges", "method": {"name": "r²SCAN with spin–orbit coupling", "program": "dft", "known_error": "In our tests on 11 semiconductors with no atom heavier than tellurium, r²SCAN's split-off energies were typically 5% under the measured ones (in Carrier and Wei, arXiv:cond-mat/0403409), while its gaps are usually too narrow, and its spin splittings have had only one test against measurement (Sakano et al., arXiv:1205.3005)."}, "notes": ["The bands, and so the gap, were made self-consistent with spin–orbit coupling, with no atom moved.", "Coordinates of k are in the reciprocal axes of the conventional cell.", "The remaining notes are on the crystal's structure and ground state.", "In a crystal of molecules, the gap in r²SCAN+rVV10 was typically 35 to 45% narrower than by G₀W₀ in our tests."], "structure": {"cell": {"a": 9.623, "c": 6.914}, "sites": [["C", "6c", 0.0347, 0.3938, 0], ["C", "6c", 0.0616, 0.7803, 0.5647], ["C", "6c", 0.212, 0.4679, 0.0525], ["H", "6c", 0.0153, 0.5388, 0.5695], ["H", "6c", 0.0247, 0.8539, 0.483], ["H", "6c", 0.0196, 0.3992, 0.8439], ["H", "6c", 0.038, 0.7895, 0.7185], ["H", "6c", 0.1326, 0.7381, -0.0009], ["H", "6c", 0.2263, 0.4741, 0.2102], ["H", "6c", 0.2192, 0.4823, 0.6025], ["P", "2b", "1/3", "2/3", 0.9566], ["O", "2b", "1/3", "2/3", 0.7355], ["O", "6c", 0.1546, 0.3828, 0.53]], "relaxed_in": "r²SCAN+rVV10", "starting_structure": "a measured one from the Crystallography Open Database"}, "values": {"r²SCAN_gap_without_the_coupling_eV": 6.11, "r²SCAN_gap_with_the_coupling_eV": 6.11, "valence_top_at": "near k = (0, 0, 0.48)", "conduction_bottom_at": "K", "valence_spin_splitting_meV": 2, "conduction_spin_splitting_meV": 0}, "ground_state": {"method": "r²SCAN+rVV10", "program": "dft", "energy_above_hull_meV_per_atom": 126, "magnetic_order": "none"}, "notes_on_the_results": {"notes": ["Without the coupling, the conduction edge at K has three levels within 231 meV. With it, the second pair of levels there lies 229 meV higher than the first, and the third 231 meV higher. The closest fit to one threefold level has a split-off energy of 2.2 meV. That doesn't count as a value, since unrelated levels can fit so small an energy by chance.", "Without the coupling, the valence edge isn't a threefold level that lies clear of the other bands, so it gets no split-off energy.", "Spins at the valence edge: the band's two branches lie 2.0 meV apart. The edge lies 0.019 Å⁻¹ from A, where time reversal makes them meet, and 1.3 meV higher than the band there. At A the level is fourfold, or nearly, so no one linear coefficient describes it. In the directions that were tried, a step of 0.004 Å⁻¹ parts the two levels nearest the gap as an α of up to 0.12 eV Å would, which doesn't count.", "Spins at the conduction edge: the band's two branches lie within 1 meV of each other. The edge is a valley away from the k-points at which time reversal makes them meet, so it has no linear coefficient.", "The remaining notes are on the crystal's structure and ground state.", "Its volume ends 6% smaller than in the measured structure from which it began. The calculation leaves out thermal and zero-point expansion."]}, "run_times": {"this_property": ["r²SCAN single point, 2 runs (70 atoms): 7 s (36 k-points) and 12 s (96 k-points) on 16 vCPUs (AMD EPYC).", "r²SCAN single point with band energies, 2 runs (70 atoms, 36 k-points): 14 s (bands at 25 k-points) and 29 s (bands at 49 k-points) on 16 vCPUs (AMD EPYC).", "r²SCAN+SOC single point with band energies (70 atoms, 36 k-points, with a search for the band edges over many further k-points): 73 s on 16 vCPUs (AMD EPYC).", "Together these used 36 vCPU-minutes."]}}